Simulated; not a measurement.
{"formula": "Co5Ni2Rh2", "space_group": "P-1", "property": "plasma frequency and Fermi velocity", "method": {"name": "r²SCAN", "program": "The DFT code and BoltzTraP2 26.3.1", "known_error": "In our tests on 28 metals, its plasma frequencies missed the measured ones by 13% in the median and were mostly too high, most of all in the magnets Fe and FeSn, at 1.7 and 2.6 times the measured."}, "notes": ["The sums over the Fermi surface are at 300 K, without spin–orbit coupling. The plasma frequency is Drude's, unscreened. All electrons are taken to have one mean free path λ, which isn't calculated. Correlations that make electrons heavier are left out.", "These are the figures of the magnetic order that is given, and can change much with that order.", "The remaining notes are on the crystal's structure and ground state.", "r²SCAN puts the magnetic metals Cr, Fe and Co too low in energy beside many of their compounds, so one that has been made can seem unstable, most of all where that element is among its competing phases.", "r²SCAN can give a metal moments that are too large, or that the real one lacks, and can choose the wrong order."], "caution": "Some of these results are doubtful; see the notes after them.", "values": {"plasma_frequency_eV": 5.13, "rms_fermi_velocity_1e5_m_per_s": 3.66, "resistivity_times_mean_free_path_1e-16_ohm_m2": 9.38, "lowest_plasma_frequency_eV": 4.9, "highest_plasma_frequency_eV": 5.42, "resistivity_times_mean_free_path_along_best_axis_1e-16_ohm_m2": 9.24, "resistivity_times_mean_free_path_along_worst_axis_1e-16_ohm_m2": 9.58, "spin_polarisation_of_current_percent": 52}, "structure": {"cell": {"a": 4.377, "b": 4.426, "c": 5.695, "alpha": 82.8, "beta": 74.75, "gamma": 79.56}, "sites": [["Co", "1a", 0, 0, 0], ["Co", "2i", 0.3346, 0.6576, 0.6793], ["Co", "2i", 0.4429, 0.8917, 0.2096], ["Ni", "2i", 0.2253, 0.4444, 0.1031], ["Rh", "2i", 0.1239, 0.2188, 0.5577]], "relaxed_in": "r²SCAN", "starting_structure": "a calculated one from the Alexandria database"}, "ground_state": {"method": "r²SCAN", "program": "dft", "energy_above_hull_meV_per_atom": 47, "magnetic_order": "ferromagnetic"}, "notes_on_the_results": {"notes": ["The plasma frequency is 5.42 eV at 14° from the normal to the bc plane, 5.04 at 23° from [011] and 4.90 at 15° from [01−1], with a root mean square of 5.13.", "The resistivity times λ is 9.24 × 10⁻¹⁶ Ω m² at 12° from b, 9.34 at 5° from the normal to the bc plane and 9.58 at 19° from c, with a harmonic mean of 9.38.", "The mean plasma frequency is 4.47 eV for the majority spin and 2.51 eV for the minority spin, which add in squares. In these sums the two spins have 0.14 and 0.73 states per eV and atom, with root-mean-square velocities of 7.85 and 1.96 × 10⁵ m/s. With one relaxation time, the current's spin polarisation is 52%, in favour of the majority spin.", "A check of the slopes at some points suggests that the interpolation makes the plasma frequency about 4% too low.", "The remaining notes are on the crystal's structure and ground state.", "The ground state leaves out spin–orbit coupling, which is strong on Rh, and can change or remove the moments, and with them the order and any gap."]}, "run_times": {"this_property": ["r²SCAN single point with band energies, 35 runs (9 atoms, 880 k-points, spin-polarised): from 35 s (bands at 375 k-points) to 88 s (bands at 361 k-points) on 16 vCPUs (AMD EPYC), summing to 34 min.", "BoltzTraP2, band interpolation and Boltzmann transport, 3 runs (9 atoms): from 22 s (16 bands, 380 irreducible k-points) to 82 s (17 bands, 2,994 irreducible k-points) on 4 vCPUs (AMD EPYC), summing to 2.3 min.", "BoltzTraP2, band interpolation and Boltzmann transport (9 atoms, 17 bands, 8,102 irreducible k-points): 2.7 min on 32 vCPUs (Intel Xeon).", "Together these used 11 vCPU-hours."]}}